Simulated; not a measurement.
{"formula": "Ca2AgScTe4", "space_group": "P2/m", "property": "effective masses", "method": {"name": "r²SCAN+rVV10 without spin–orbit coupling or phonons, as the bare bands' conductivity masses, averaged over each edge's carriers at 300 K", "program": "The DFT code and BoltzTraP2 26.3.1"}, "notes": ["A carrier's mass is the harmonic mean over directions.", "The distance to the next band is the least at one k-point, among the states within 0.1 eV of the edge.", "Spin–orbit coupling on its heavy atoms can change the masses markedly.", "Coordinates of k are in the reciprocal axes of the conventional cell.", "The remaining notes are on the crystal's structure and ground state.", "r²SCAN+rVV10 puts Cu's and Ag's filled d levels too high, so such a compound's gap is typically 0.6 to 1.1 eV too narrow, and can close."], "caution": "Some of these results are doubtful; see the notes after them.", "structure": {"cell": {"a": 7.472, "b": 4.34, "c": 7.593, "beta": 109.66}, "sites": [["Ag", "1a", 0, 0, 0], ["Ca", "1e", 0.5, 0.5, 0], ["Ca", "1g", 0.5, 0, 0.5], ["Sc", "1f", 0, 0.5, 0.5], ["Te", "2m", 0.2332, 0, 0.7359], ["Te", "2n", 0.2293, 0.5, 0.2503]], "relaxed_in": "r²SCAN+rVV10", "starting_structure": "a calculated one from the Alexandria database"}, "values": {"electron_mass_mₑ": 0.51, "electron_masses_by_direction_mₑ": {"along b": 0.3, "along [101]": 0.39, "along [10−1]": 25}, "electron_density_of_states_mass_mₑ": 1.1, "effective_density_of_conduction_states_at_300_K_per_cm3": 3e+19, "conduction_bottom_at": "Γ", "distance_to_the_next_conduction_band_eV": 0.85, "hole_mass_mₑ": 0.47, "hole_masses_by_direction_mₑ": {"along b": 0.22, "at 8° from [101]": 0.73, "at 7° from [10−1]": 2.0}, "hole_density_of_states_mass_mₑ": 0.65, "effective_density_of_valence_states_at_300_K_per_cm3": 1.3e+19, "valence_top_at": "zone-boundary point k = (0, 0, 0.5)", "distance_to_the_next_valence_band_eV": 0.28}, "ground_state": {"method": "r²SCAN+rVV10", "program": "dft", "energy_above_hull_meV_per_atom": 85, "magnetic_order": "none"}, "notes_on_the_results": {"notes": ["The gap of these bands, 0.38 eV, is well under HSE06's with spin–orbit coupling, 0.76, so a light band's mass is probably too light."], "on_the_method": {"known_error": "These bands' gap is far from HSE06's, which our tests don't cover, and a light band's mass can then be off by a factor of two or more."}}, "run_times": {"this_property": ["r²SCAN+rVV10 single point with band energies, 5 runs (8 atoms, 96 k-points): from 11 s (bands at 72 k-points) to 43 s (bands at 264 k-points) on 16 vCPUs (Intel Xeon), summing to 2.0 min.", "BoltzTraP2, band interpolation and Boltzmann transport (8 atoms, 3 bands, 585 irreducible k-points): 7 s on 4 vCPUs (AMD EPYC).", "Together these used 32 vCPU-minutes."]}}